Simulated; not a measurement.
{"formula": "Nb3Si", "space_group": "I-4", "property": "orbital make-up of the electronic states", "method": {"name": "r²SCAN, with Löwdin's projections of the states", "program": "our DFT code", "known_error": "In our tests on 61 crystals, our DFT code and VASP agreed within 0.05 eV on a centre and 1 point on a share nine times in ten, but another choice of orbitals often changes a share by 10 to 60% of itself, and typically moves a centre by 0.1 eV, or by 0.3 for an early metal's d and 0.7 for a metal's p."}, "notes": ["Our DFT code projects the states on free atoms' orbitals, made orthogonal by Löwdin's method, and our own script averages over energy, so counts and shares are approximate.", "A shell's centre is the mean energy of the middle 80% of its filled states, over all its element's atoms, and its marks are the means around their 10% and 90% points. Its count includes its share of the bonds, so a formally empty shell has one too.", "Energies are from the Fermi level, and states are counted down to −17 eV. A shell may have gaps between its marks, so its centre is a mean and needn't be a level. Weight in a distant band can pull a mark far out, and the centre too.", "Densities of states are of both spins, and are converged to about 5%, except beside narrow peaks and in dips. Those at the Fermi level are averaged over about 0.1 eV, so beside a steep edge they take in its tail.", "The rest of the states lies in shells that aren't named, such as most elements' outer s, or in no orbital, as between the atoms. Most metals' empty p shells aren't projected on, so their neighbours' counts and shares take in part of that weight."], "caution": "The crystal's structure or ground state is in some doubt; see the notes after the results.", "structure": {"cell": {"a": 10.294, "c": 5.145}, "sites": [["Nb", "8g", 0.0142, 0.1428, 0.2359], ["Nb", "8g", 0.0823, 0.5968, 0.0125], ["Nb", "8g", 0.1924, 0.7166, 0.4962], ["Si", "8g", 0.0264, 0.2086, 0.7324]], "relaxed_in": "r²SCAN", "starting_structure": "a calculated one from the Materials Project"}, "values": {"filled_shells": {"Nb 4d": {"electrons_per_atom": 4.2, "centre_eV": -2.04, "lower_mark_eV": -4.6, "upper_mark_eV": -0.5}, "Si 3p": {"electrons_per_atom": 2.9, "centre_eV": -3.37, "lower_mark_eV": -4.9, "upper_mark_eV": -1.3}}, "states_at_the_fermi_level_per_eV_per_atom": 0.69, "mean_states_per_eV_per_atom_in_ranges_from_the_fermi_level": {"−1.5 to 0 eV": 0.91, "−0.3 to 0 eV": 0.83, "0 to 0.3 eV": 0.71, "0 to 1.5 eV": 0.69}, "shares_at_the_fermi_level_percent": {"Nb 4d": 85, "Si 3p": 4, "the rest": 11}, "states_at_the_fermi_level_per_eV_per_atom_of_its_element": {"Nb 4d": 0.78, "Si 3p": 0.12}}, "ground_state": {"method": "r²SCAN", "program": "our DFT code", "energy_above_hull_meV_per_atom": 47, "magnetic_order": "none"}, "notes_on_the_results": {"notes": ["Within 1.5 eV of the Fermi level the density of states, per eV and atom and averaged over about 0.1 eV, is highest (1.22) at the lower end of that range. Within 1.5 eV of the Fermi level it is lowest (0.50) at +0.55 eV.", "The remaining notes are on the crystal's structure and ground state.", "Another structure of this formula, a measured one (COD 2106741) in space group P4_2/n, lies 36 meV per atom below the crystal."]}, "run_times": {"this_property": ["Our DFT code, r²SCAN single point with density of states (16 atoms, 8×8×8 k-mesh, 14×14×14 k-mesh for the density of states): 1.8 min on 16 vCPUs (AMD EPYC)."]}}